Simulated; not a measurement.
{"formula": "TiWO4", "space_group": "Cmmm", "property": "orbital make-up of the electronic states", "method": {"name": "r²SCAN+U (U = 1.4 eV on Ti and 3 eV on W), with Löwdin's projections of the states", "program": "our DFT code", "known_error": "In our tests on eleven compounds of Cr to Ni, VASP's U, which acts on other orbitals than our DFT code's, gave the d states 1 to 9 points more of the valence edge, in one made the lowest empty state another band's, and moved the d states' centre up by up to 0.4 eV and the anion's p down by up to 0.6 in the five where those were compared, while another choice of orbitals often changes a share by 10 to 60% of itself."}, "notes": ["Our DFT code projects the states on free atoms' orbitals, made orthogonal by Löwdin's method, and our own script averages over energy, so counts and shares are approximate.", "A shell's centre is the mean energy of the middle 80% of its filled states, over all its element's atoms, and its marks are the means around their 10% and 90% points. Its count includes its share of the bonds, so a formally empty shell has one too.", "What a shell has below the lowest energy that is counted, as in the 2s bands of N, O and F, is left out, so its count can be short.", "Energies are from the valence-band top, and states are counted down to −12 eV. A shell may have gaps between its marks, so its centre is a mean and needn't be a level. Weight in a distant band can pull a mark far out, and the centre too.", "The U lowers the filled states of the shell that it acts on and raises the empty ones, so these figures depend on its size.", "The shares of the highest filled and the lowest empty state are means over any states that are degenerate with them. Those within 0.3 eV can differ, since a flatter band nearby can outweigh that state.", "The rest of the states lies in shells that aren't named, such as most elements' outer s, or in no orbital, as between the atoms. Most metals' empty p shells aren't projected on, so their neighbours' counts and shares take in part of that weight.", "These states are calculated without spin–orbit coupling, which would split W 5d.", "The remaining notes are on the crystal's structure and ground state.", "The gap in r²SCAN+U may be too narrow, but a U on Mo or W can also open a gap in a crystal that is really a metal.", "The magnetic orders were compared without spin–orbit coupling, which is strong on W, and can change which is lowest.", "r²SCAN+U can choose the wrong magnetic order, or give one to a crystal that really has none."], "caution": "The crystal's structure or ground state is in some doubt; see the notes after the results.", "structure": {"cell": {"a": 6.565, "b": 6.678, "c": 3.023}, "sites": [["Ti", "2a", 0, 0, 0], ["W", "2c", 0.5, 0, 0.5], ["O", "4h", 0.195, 0, 0.5], ["O", "4i", 0, 0.2913, 0]], "relaxed_in": "r²SCAN+U (U = 1.4 eV on Ti and 3 eV on W)", "starting_structure": "a calculated one from the Alexandria database"}, "values": {"filled_shells": {"Ti 3d": {"electrons_per_atom": 1.8, "centre_eV": -5.46, "lower_mark_eV": -7.2, "upper_mark_eV": -2.1}, "W 5d": {"electrons_per_atom": 3.5, "centre_eV": -4.33, "lower_mark_eV": -7.4, "upper_mark_eV": -0.5}, "O 2p": {"electrons_per_atom": 4.9, "centre_eV": -4.87, "lower_mark_eV": -7.1, "upper_mark_eV": -2.9}}, "shares_within_0.3_eV_of_the_valence_band_top_percent": {"W 5d": 54, "O 2p": 35, "Ti 3d": 9, "the rest": 2}, "shares_within_0.3_eV_of_the_conduction_band_bottom_percent": {"Ti 3d": 68, "W 5d": 23, "O 2p": 6, "the rest": 3}, "shares_of_the_highest_filled_state_percent": {"W 5d": 55, "O 2p": 41, "Ti 3d": 3, "the rest": 2}, "shares_of_the_lowest_empty_state_percent": {"Ti 3d": 86, "W 5d": 7, "O 2p": 3, "the rest": 4}}, "ground_state": {"method": "r²SCAN+U", "program": "our DFT code", "energy_above_hull_meV_per_atom": 19, "magnetic_order": "antiferromagnetic"}, "notes_on_the_results": {"notes": ["The remaining notes are on the crystal's structure and ground state.", "Another structure of this formula, one from the Materials Project in space group P2/m, lies 6 meV per atom below the crystal.", "In rougher runs, whose k-points may differ, another magnetic order has nearly the lowest one's energy, and a gap in r²SCAN+U that is about 0.4 eV narrower.", "Against the structure on which the magnetic orders were first compared, the lowest one's relaxation strains the crystal by up to 2.9% and shifts atoms by up to 0.04 Å.", "The electrons with a U may settle in several states, and this is the lowest that a search found in this cell.", "A U works against bonds between atoms of Mo or W, and favours moments in their place: in our tests with r²SCAN, it removed the pairs of MoO₂'s measured structure, and took the real La₂Mo₂O₇ from 9 to 67 meV per atom above the hull. Here such atoms have moments and lie near enough to bond, so those moments, the structure and any gap may be false, and the crystal may seem more stable than it is."]}, "run_times": {"this_property": ["Our DFT code, r²SCAN+U single point with density of states (24 atoms, 180 k-points, 900-point k-mesh for the density of states, spin-polarised): 1.8 min on 16 vCPUs (AMD EPYC)."]}}